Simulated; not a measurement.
{"formula": "Sr3Ga2N4", "space_group": "C2/c", "property": "phonon spectrum", "method": {"name": "harmonic phonons by finite displacements in r²SCAN", "program": "The DFT code for the forces and phonopy 4.13 for the interpolation, with our own scripts for the force constants and sums", "known_error": "In our tests of r²SCAN on insulators without moments, the highest optical frequency at Γ, without any longitudinal shift, was typically 1.3% from the measured one (91 crystals) and the entropy at 298 K 1.2% (62), with nine in ten within about 6 and 4%, but one soft polar mode was 30% too low."}, "notes": ["The force constants are from frozen waves at 6 distinct wavevectors, on a superlattice that is at least 11 Å across.", "The LO–TO splitting is from Born charges and ε∞ found by perturbation theory with r²SCAN.", "The optical frequencies at Γ are without the shift of the longitudinal modes.", "The sums over the modes are given whether or not the crystal survives to each temperature, and leave out anharmonicity and thermal expansion.", "An instability between the calculated wavevectors could be missed, as could a weak one to a uniform strain.", "The Debye temperature is that of a Debye spectrum with the same mean frequency, and can lie far from the usual one, which rests on the sound waves.", "The dispersion's lines are in the reciprocal axes of the conventional cell, and run from Γ up to the wave that doubles the primitive cell. A point with * is interpolated, which is least sure for the lowest branches, and can make a real mode imaginary. At ζ = 0 the longitudinal modes have their shift for that direction.", "Wavevectors q are in the reciprocal axes of the conventional cell.", "The remaining notes are on the crystal's structure and ground state.", "The gap in r²SCAN is typically 20 to 30% too narrow, by our tests."], "structure": {"cell": {"a": 11.239, "b": 8.712, "c": 5.76, "beta": 92.54}, "sites": [["Sr", "4e", 0, 0.1023, 0.25], ["Sr", "8f", 0.121, 0.3637, 0.5571], ["Ga", "8f", 0.2055, 0.1184, 0.9175], ["N", "8f", 0.1245, 0.3171, 0.0195], ["N", "8f", 0.1652, 0.073, 0.5866]], "relaxed_in": "r²SCAN", "starting_structure": "a calculated one from the Alexandria database"}, "values": {"has_imaginary_modes": false, "highest_frequency_cm-1": 650, "optical_frequencies_at_gamma_cm-1": [84, 84, 88, 96, 103, 111, 121, 121, 129, 138, 150, 150, 160, 161, 162, 164, 166, 180, 207, 210, 211, 212, 215, 217, 246, 262, 267, 276, 296, 312, 355, 355, 356, 364, 366, 370, 378, 392, 406, 418, 433, 459, 475, 506, 516, 521, 536, 555, 556, 626, 631], "highest_longitudinal_frequency_at_gamma_cm-1": 650, "frequencies_at_zone_boundary_cm-1": {"q = (1, 0, 1/2)": [56, 56, 83, 83, 87, 87, 112, 112, 120, 120, 123, 123, 142, 142, 152, 152, 166, 166, 172, 172, 197, 197, 207, 207, 213, 213, 230, 230, 268, 268, 296, 296, 319, 319, 367, 367, 375, 375, 404, 404, 424, 424, 459, 459, 473, 473, 496, 496, 522, 522, 609, 609, 618, 618], "q = (1/2, 1/2, 0)": [56, 68, 70, 72, 79, 96, 107, 110, 111, 118, 123, 126, 138, 142, 147, 154, 157, 161, 164, 173, 190, 196, 198, 218, 220, 223, 227, 242, 267, 268, 276, 282, 326, 340, 349, 363, 367, 371, 392, 392, 408, 416, 443, 454, 466, 487, 525, 532, 544, 544, 550, 565, 630, 642], "q = (1/2, 1/2, 1/2)": [61, 67, 74, 77, 81, 92, 104, 108, 114, 120, 124, 127, 138, 140, 151, 155, 157, 162, 168, 179, 197, 202, 206, 211, 216, 221, 224, 226, 264, 270, 298, 303, 321, 337, 352, 360, 362, 374, 409, 412, 427, 428, 452, 454, 461, 464, 496, 506, 518, 523, 599, 611, 622, 629], "q = (0, 0, 1/2)": [63, 63, 79, 79, 89, 89, 99, 99, 106, 106, 129, 129, 139, 139, 154, 154, 158, 158, 160, 160, 200, 200, 204, 204, 220, 220, 232, 232, 273, 273, 298, 298, 337, 337, 349, 349, 373, 373, 400, 400, 427, 427, 441, 441, 469, 469, 481, 481, 525, 525, 602, 602, 633, 633], "q = (1, 0, 0)": [70, 73, 77, 78, 84, 99, 103, 107, 114, 119, 120, 120, 139, 149, 152, 153, 160, 165, 170, 181, 184, 185, 208, 210, 216, 222, 227, 237, 263, 276, 277, 282, 317, 330, 352, 364, 373, 377, 380, 392, 406, 410, 436, 442, 471, 502, 514, 521, 544, 553, 562, 568, 619, 638]}, "dispersion_cm-1": {"(ζ, 0, 0)": {"ζ = 0": [0, 0, 0, 84, 84, 88, 96, 103, 113, 121, 126, 129, 138, 150, 150, 160, 161, 162, 164, 167, 180, 210, 211, 212, 215, 217, 242, 246, 262, 267, 276, 296, 312, 355, 355, 356, 366, 370, 375, 378, 392, 406, 433, 459, 475, 497, 516, 521, 536, 553, 556, 578, 626, 631], "ζ = 1/2*": [46, 47, 74, 82, 86, 86, 101, 105, 107, 119, 126, 128, 136, 139, 150, 152, 161, 168, 174, 177, 179, 201, 207, 212, 219, 220, 231, 244, 264, 268, 276, 289, 315, 341, 353, 359, 374, 375, 375, 386, 393, 407, 436, 461, 468, 499, 515, 520, 541, 548, 564, 573, 623, 635], "ζ = 1": [70, 73, 77, 78, 84, 99, 103, 107, 114, 119, 120, 120, 139, 149, 152, 153, 160, 165, 170, 181, 184, 185, 208, 210, 216, 222, 227, 237, 263, 276, 277, 282, 317, 330, 352, 364, 373, 377, 380, 392, 406, 410, 436, 442, 471, 502, 514, 521, 544, 553, 562, 568, 619, 638]}, "(0, ζ, 0)": {"ζ = 0": [0, 0, 0, 84, 84, 88, 96, 103, 111, 121, 121, 130, 138, 150, 152, 160, 161, 164, 166, 168, 180, 207, 211, 212, 212, 217, 231, 246, 262, 267, 276, 296, 312, 355, 356, 361, 364, 366, 370, 392, 406, 418, 426, 459, 475, 506, 516, 521, 536, 548, 555, 556, 631, 650], "ζ = 1/2*": [51, 63, 72, 73, 93, 94, 101, 105, 109, 120, 125, 126, 135, 140, 145, 150, 161, 166, 170, 181, 181, 192, 210, 216, 218, 219, 232, 238, 267, 269, 272, 286, 325, 340, 348, 366, 367, 372, 392, 398, 407, 421, 425, 452, 481, 482, 525, 538, 541, 544, 549, 563, 627, 647], "ζ = 1": [70, 73, 77, 78, 84, 99, 103, 107, 114, 119, 120, 120, 139, 149, 152, 153, 160, 165, 170, 181, 184, 185, 208, 210, 216, 222, 227, 237, 263, 276, 277, 282, 317, 330, 352, 364, 373, 377, 380, 392, 406, 410, 436, 442, 471, 502, 514, 521, 544, 553, 562, 568, 619, 638]}, "(0, 0, ζ)": {"ζ = 0": [0, 0, 0, 84, 84, 90, 96, 103, 117, 121, 127, 129, 138, 150, 150, 160, 161, 162, 164, 180, 183, 208, 210, 211, 212, 215, 217, 246, 262, 267, 276, 296, 328, 355, 355, 356, 366, 366, 378, 392, 406, 407, 433, 459, 466, 475, 511, 516, 521, 536, 556, 625, 626, 631], "ζ = 1/4*": [44, 49, 62, 80, 81, 90, 94, 101, 115, 116, 120, 125, 135, 145, 155, 156, 160, 160, 166, 170, 191, 197, 202, 212, 213, 225, 227, 241, 266, 276, 278, 300, 331, 348, 350, 354, 369, 373, 383, 407, 411, 415, 431, 460, 465, 469, 490, 502, 521, 532, 577, 617, 628, 635], "ζ = 1/2": [63, 63, 79, 79, 89, 89, 99, 99, 106, 106, 129, 129, 139, 139, 154, 154, 158, 158, 160, 160, 200, 200, 204, 204, 220, 220, 232, 232, 273, 273, 298, 298, 337, 337, 349, 349, 373, 373, 400, 400, 427, 427, 441, 441, 469, 469, 481, 481, 525, 525, 602, 602, 633, 633]}}, "density_of_states": {"bin_width_cm-1": 40, "percent_of_modes": [0, 6, 12, 13, 10, 11, 5, 3, 6, 7, 6, 6, 4, 4, 2, 4, 0]}, "mean_frequency_cm-1": 283, "mean_frequency_by_element_cm-1": {"Sr": 135, "Ga": 223, "N": 425}, "debye_temperature_of_the_mean_frequency_K": 544, "widest_gap_cm-1": 12, "branch_groups": [{"branches": 28, "range_cm-1": [0, 248], "kinetic_energy_percent": {"Sr": 63, "Ga": 31}}, {"branches": 4, "range_cm-1": [260, 303], "kinetic_energy_percent": {"N": 53, "Ga": 42}}, {"branches": 22, "range_cm-1": [312, 650], "kinetic_energy_percent": {"N": 91}}], "zero_point_energy_meV_per_atom": 52.7, "vibrational_free_energy_meV_per_atom": {"50 K": 52, "100 K": 50, "200 K": 38, "298 K": 17, "600 K": -87, "1000 K": -281}, "vibrational_entropy_J_per_K_mol_atoms": {"50 K": 2.0, "100 K": 7.0, "200 K": 16.7, "298 K": 24.4, "600 K": 40.1, "1000 K": 52.5}, "isochoric_heat_capacity_J_per_K_mol_atoms": {"50 K": 4.4, "100 K": 10.4, "200 K": 17.5, "298 K": 20.8, "600 K": 23.7, "1000 K": 24.5}, "isochoric_specific_heat_at_298_K_J_per_g_K": 0.408, "mean_on_site_force_constant_N_per_m": {"Sr": 112, "Ga": 249, "N": 161}, "rms_displacement_along_one_axis_at_298_K_Å": {"Sr": 0.088, "Ga": 0.069, "N": 0.081}, "rms_displacement_along_one_axis_at_0_K_Å": {"Sr": 0.041, "Ga": 0.037, "N": 0.057}, "rms_displacement_by_axis_at_298_K_Å": {"Sr": {"a": 0.085, "b": 0.083, "c": 0.096}, "Ga": {"a": 0.071, "b": 0.066, "c": 0.071}, "N": {"a": 0.081, "b": 0.077, "c": 0.085}}}, "ground_state": {"method": "r²SCAN", "program": "dft", "energy_above_hull_meV_per_atom": 12, "magnetic_order": "none"}, "notes_on_the_results": {"notes": ["The zone's boundary is listed only where a wave doubles the cell. The softest mode there has 84% of its kinetic energy on Sr and 10% on Ga. Sr moves furthest.", "The remaining notes are on the crystal's structure and ground state.", "The crystal lies 12 meV per atom above another structure of this formula, one from the Materials Project in space group Pnna."]}, "run_times": {"this_property": ["r²SCAN single point (18 atoms, 96 k-points): 25 s on 4 vCPUs (Intel Xeon).", "r²SCAN single point, 124 runs: from 10 s (18 atoms, 96 k-points) to 86 s (36 atoms, 48 k-points) on 16 vCPUs, summing to 54 min.", "r²SCAN DFPT permittivity and Born charges with their ground state (18 atoms, 54 k-points, further k-points of its own for the field's response): 58 s on 16 vCPUs (AMD EPYC).", "phonopy, phonon spectrum and thermal properties from given force constants (18 atoms): 6 s on 4 vCPUs (AMD EPYC).", "phonopy, phonon density of states from given force constants (18 atoms): 3 s on 4 vCPUs (AMD EPYC).", "phonopy, phonon dispersion from given force constants (18 atoms): 2 s on 4 vCPUs (AMD EPYC).", "Together these used 15 vCPU-hours."]}}